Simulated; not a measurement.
{"formula": "RhV2S4", "space_group": "C2/m", "property": "Bader charges", "method": {"name": "r²SCAN, with Bader's analysis of the density", "program": "our DFT code", "known_error": "In our tests on over 100 crystals, our DFT code's and VASP's mean charges of an element differed by 0.01 e in the median, and by about 0.3 e at most, in perchlorates, where our DFT code's match a calculation with all the electrons."}, "notes": ["Sites are numbered by element in the order of the structure's list, and are given only where an element's atoms differ by 0.05 e or more.", "A Bader charge is not an oxidation state: in a salt it's usually smaller, and in an alloy it also counts how the atoms share the space.", "Our own script averages the atoms' charges, and gives any maximum of the density on a bond between two like atoms of a non-metal or metalloid to those atoms.", "Electrons between the atoms, as in an electride, count as an atom's unless the density has a maximum there.", "The remaining notes are on the crystal's structure and ground state.", "Without a U, r²SCAN can turn an insulating sulfide or selenide with moments into a metal, as r²SCAN did GaV₄S₈ in our tests, though most such metals had no gap in HSE06 either.", "r²SCAN can give a metal moments that are too large, or that the real one lacks, and can choose the wrong order."], "caution": "The crystal's structure or ground state is in some doubt; see the notes after the results.", "structure": {"cell": {"a": 12.299, "b": 3.403, "c": 5.955, "beta": 115.83}, "sites": [["Rh", "2a", 0, 0, 0], ["V", "4i", 0.2628, 0, 0.3006], ["S", "4i", 0.113, 0, 0.4448], ["S", "4i", 0.3643, 0, 0.0212]], "relaxed_in": "r²SCAN", "starting_structure": "a calculated one, made by putting other elements into a structure from the Materials Project or the Crystallography Open Database and relaxing it with the learned potential PET-OMat"}, "values": {"mean_charges_e": {"Rh": 0.54, "V": 1.45, "S": -0.86}, "charges_of_unlike_sites_e": {"S1": -0.89, "S2": -0.82}, "mean_basin_volumes_Å3": {"Rh": 14.0, "V": 9.4, "S": 19.8}}, "ground_state": {"method": "r²SCAN", "program": "our DFT code", "energy_above_hull_meV_per_atom": 43, "magnetic_order": "antiferromagnetic"}, "notes_on_the_results": {"notes": ["The remaining notes are on the crystal's structure and ground state.", "A non-collinear magnetic order, of which none was calculated, is likely to be lower.", "In its magnetic order, a distortion strains the crystal by up to 0.2% and shifts atoms by up to 0.02 Å, which is averaged out in the structure that is given."]}, "run_times": {"this_property": ["Our DFT code, r²SCAN single point with Bader charges (14 atoms, 448 k-points, spin-polarised): 63 s on 16 vCPUs (AMD EPYC)."]}}